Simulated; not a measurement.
{"formula": "MgB2", "space_group": "P6/mmm", "property": "sound speeds, the Debye temperature, and rough estimates of the thermal conductivity", "method": {"name": "Christoffel's equation for sound, starting from the crystal as relaxed in r²SCAN+D4", "program": "dft", "run_in": "r²SCAN+D4", "by_quantity": ["Debye temperature, longitudinal speed of sound, transverse speed of sound: r²SCAN+D4, from the elastic constants"], "in_general": "The elastic constants, from strained cells in the ground state's own method, give the speeds and the Debye temperature. Cahill's model gives the conductivity of a glass, and Slack's formula a rough one for the crystal, with no scattering calculated and the anharmonicity guessed from Poisson's ratio. In our test on 51 measured crystals, with r²SCAN's elastic constants, Slack's was typically off by a factor of 2.6, either way. The ground state's own program gives the stresses. Our own scripts fit the elastic constants to them, and apply the published formulas."}, "values": {"longitudinal_sound_speed_of_a_polycrystal_in_km/s": 11.09, "shear_sound_speed_of_a_polycrystal_in_km/s": 6.99, "Debye_mean_of_the_sound_speeds_in_km/s": 7.49, "highest_sound_speed_in_any_direction_in_km/s": 13.01, "lowest_sound_speed_in_any_direction_in_km/s": 5.42, "acoustic_impedance_of_a_polycrystal_in_MRayl": 29.8, "Debye_temperature_from_the_elastic_constants_in_K": 1055, "least_lattice_thermal_conductivity_at_300_K_by_Cahill's_model_in_W/(m_K)": 1.76, "lattice_thermal_conductivity_at_300_K_by_Slack's_formula_in_W/(m_K)": null}, "structure": {"cell": {"a": 3.06, "c": 3.494}, "sites": [["Mg", "1a", 0, 0, 0], ["B", "2d", "1/3", "2/3", 0.5]], "relaxed_in": "r²SCAN+D4", "starting_structure": "a measured one from the Crystallography Open Database"}, "notes_on_the_results": {"notes": ["Sound, from the elastic constants by the DFT code's r²SCAN+D4: in a polycrystal 11.09 km/s lengthwise and 6.99 in shear, from a bulk modulus of 156 GPa, a shear modulus of 131 GPa and a density of 2.69 g/cm³. Its acoustic impedance is 29.8 MRayl.", "The three waves' speeds in km/s are 13.01, 8.65 and 5.42 along a; 10.30, 5.42 and 5.42 along c. Over all directions they range from 5.42 to 13.01.", "Debye temperature: 1055 K, from a mean speed of 7.49 km/s, which is over the single crystal's directions and weights the slowest waves most.", "Cahill's model gives 1.76 W/(m K) at 300 K for the conductivity that its lattice would have as a glass, which is roughly the least that it could have.", "In r²SCAN+D4 it is a metal, whose electrons carry and scatter heat, so Slack's estimate is left out.", "A scan of these strained cells with the program dftd4 found no sharp step in D4."]}, "run_times": {"this_calculation": ["r²SCAN+D4 relaxation in a fixed cell for the elastic constants, 5 runs (3 atoms, 12,096 k-points): from 6 s (1 step) to 19 s (4 steps) on 16 vCPUs (Intel Xeon), summing to 66 s.", "dftd4, D4 dispersion coefficients under strain (3 atoms): 1 s on 4 vCPUs (Intel Xeon).", "Together these used 18 vCPU-minutes."]}}